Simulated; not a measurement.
{"formula": "BaAg9In4", "space_group": "I4/mcm", "property": "electric field gradients and quadrupole couplings", "method": {"name": "r²SCAN", "program": "dft", "known_error": "In our tests on 74 crystals, 83 quadrupole couplings of various elements lay typically 10% from the measured ones, and within 25% four times in five, though small ones can be far off."}, "notes": ["The gradients are for atoms at rest. Vzz is the tensor's principal value of largest size. A coupling is the size of eQVzz/h, for the isotope's tabulated quadrupole moment Q (Stone, IAEA, INDC(NDS)-0833, 2021). A site's number counts its element's sites in the structure's order.", "Spin–orbit coupling is left out, which can move the gradients at and beside In. In our tests it moved some heavy elements' by next to nothing, and Bi's in Bi₂Se₃ by over half."], "caution": "Some of these results are doubtful; see the notes after them.", "structure": {"cell": {"a": 9.416, "c": 13.539}, "sites": [["Ba", "4a", 0, 0, 0.25], ["Ag", "4d", 0, 0.5, 0], ["Ag", "16k", 0.0594, 0.2028, 0], ["Ag", "16l", 0.1159, 0.6159, 0.3203], ["In", "16l", 0.1823, 0.6823, 0.1207]], "relaxed_in": "r²SCAN", "starting_structure": "a calculated one from the Alexandria database"}, "values": {"sites": {"Ba": {"Vzz_1e21_V_per_m2": 0.2, "asymmetry": 0.0, "isotope": "137Ba", "quadrupole_coupling_size_MHz": 1.14, "highest_NQR_line_MHz": 0.568}, "Ag1": {"Vzz_1e21_V_per_m2": 1.79, "asymmetry": 0.0}, "Ag2": {"Vzz_1e21_V_per_m2": -2.93, "asymmetry": 0.29}, "Ag3": {"Vzz_1e21_V_per_m2": -3.1, "asymmetry": 0.42}, "In": {"Vzz_1e21_V_per_m2": -5.21, "asymmetry": 0.14, "Vzz_axis": "at 35° to its shortest bond (to Ag)", "isotope": "115In", "quadrupole_coupling_size_MHz": 97.2, "highest_NQR_line_MHz": 16.2}}}, "ground_state": {"method": "r²SCAN", "program": "dft", "energy_above_hull_meV_per_atom": 7, "magnetic_order": "none"}, "notes_on_the_results": {"notes": ["Among the atoms of In, Vzz lies along 4 different directions.", "By Löwdin's projections, In's p orbital along the axis of Vzz holds 0.94 electrons, and the two across it 0.83 each on average. These counts move charge from anions to cations, so they compare only between sites with like neighbours, and to about 0.03 electron. In our tests an imbalance of under 0.2 electron followed the gradient poorly.", "At Ba, Ag1, Ag2 and Ag3, a coarser mesh of k-points may change the gradient by up to a quarter, or by 0.04 × 10²¹ V/m² where it is small."]}, "run_times": {"this_property": ["r²SCAN single point with electric field gradients, 2 runs (28 atoms): 24 s (5×5×5 k-mesh) and 34 s (200 k-points) on 16 vCPUs (Intel Xeon).", "r²SCAN single point (28 atoms, 144 k-points): 42 s on 16 vCPUs (Intel Xeon).", "Together these used 27 vCPU-minutes."]}}